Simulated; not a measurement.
{"material": "amorphous La₄₈Hf₄₄Zr₈ oxide", "nominal_atomic_percent": {"Hf": 15.94, "La": 17.39, "O": 63.77, "Zr": 2.9}, "how_its_cells_were_made": "The learned potential PET-MAD-S 1.6 cooled 6 melts of about 101 atoms (starting temperature 4400 to 4500 K) at 97 to 99 K/ps, with its pressure corrected to DFT's, to 45% of their starting temperature, and then to 300 K in a few ps. VASP, in r²SCAN+rVV10 without spin, then relaxed each glass's atoms and volume at 0 K. Springs kept the hot anions from pairing. So fast a quench leaves more disorder than a real glass has, and the composition may really crystallise or unmix.", "cell": "Number 4 of 6. One cell's values scatter about the glass's.", "atoms_in_the_cell": {"Hf": 16, "La": 18, "O": 65, "Zr": 3}, "structure": {"method": "A learned potential's quench, last relaxed in r²SCAN+rVV10 by our DFT code.", "cubic_cell_side_angstrom": 11.455, "positions_angstrom": {"Hf": [[0.98, 3.03, 11.09], [3.52, 2.53, 8.25], [4.81, 7.29, 7.91], [7.2, 5.5, 0.95], [7.61, 10.16, 6.97], [5.15, 10.6, 8.75], [10.73, 9.19, 9.83], [6.84, 4.87, 7.78], [1.26, 0.42, 9.51], [2.37, 8.81, 6.35], [7.89, 4.94, 4.2], [9.64, 5.83, 6.51], [7.85, 8.29, 3.62], [0.42, 2.91, 7.16], [5.9, 1.56, 6.54], [9.21, 2.38, 1.45]], "La": [[1.36, 6.17, 8.35], [10.91, 10.73, 1.63], [3.94, 4.82, 5.56], [6.26, 2.6, 10.57], [7.43, 11.03, 0.31], [2.81, 8.89, 10.29], [5.18, 2.79, 2.88], [9.61, 4.65, 10.02], [9.21, 1.2, 8.71], [10.96, 7.16, 3.85], [9.06, 1.34, 4.74], [5.35, 10.63, 4.14], [2.42, 8.89, 2.89], [0.85, 3.59, 3.1], [7.57, 7.94, 9.74], [3.83, 5.24, 11.18], [3.07, 0.65, 0.99], [2.16, 0.7, 4.98]], "O": [[3.38, 9.94, 5.05], [9.56, 9.0, 3.26], [2.47, 2.11, 9.96], [5.69, 6.11, 6.58], [8.06, 4.43, 6.16], [10.75, 3.47, 0.63], [9.25, 9.07, 8.27], [1.04, 8.62, 8.09], [9.4, 10.55, 5.95], [1.3, 5.05, 10.65], [8.49, 6.35, 11.16], [6.87, 9.36, 2.02], [1.69, 1.33, 7.66], [5.97, 4.57, 4.17], [6.36, 8.7, 7.86], [8.65, 0.47, 2.1], [6.04, 6.18, 9.15], [8.11, 3.83, 0.32], [4.49, 3.74, 9.6], [3.22, 3.83, 3.7], [0.69, 0.97, 11.43], [3.89, 1.71, 6.22], [0.93, 10.28, 5.92], [8.56, 6.08, 8.24], [7.87, 3.43, 8.93], [5.75, 6.8, 0.38], [5.59, 4.17, 0.9], [1.44, 11.04, 2.66], [7.23, 10.87, 9.08], [3.81, 9.18, 7.92], [2.34, 4.05, 7.51], [11.28, 2.52, 9.28], [10.67, 1.83, 2.88], [3.17, 11.08, 9.65], [5.46, 3.47, 7.14], [6.45, 1.4, 4.6], [10.22, 5.03, 4.67], [9.39, 9.64, 11.16], [5.63, 10.94, 6.71], [3.65, 9.81, 1.01], [7.78, 6.36, 2.63], [3.11, 6.89, 6.74], [2.66, 7.19, 0.73], [3.42, 6.79, 9.4], [10.19, 2.0, 6.68], [11.27, 7.27, 10.24], [1.59, 7.77, 4.75], [10.72, 7.52, 6.33], [0.33, 5.68, 2.19], [11.04, 10.95, 8.6], [0.32, 8.37, 1.71], [5.54, 1.08, 0.72], [4.7, 8.28, 3.06], [8.66, 1.42, 11.07], [7.78, 0.84, 6.88], [8.24, 3.32, 3.03], [5.45, 9.36, 10.51], [5.17, 1.22, 8.65], [8.42, 6.89, 5.0], [0.83, 10.03, 10.72], [2.3, 3.02, 1.14], [0.99, 2.73, 5.27], [7.16, 9.46, 5.06], [11.0, 4.79, 7.62], [3.9, 0.79, 3.22]], "Zr": [[10.82, 9.53, 6.85], [0.73, 6.73, 0.6], [5.22, 8.54, 1.2]]}}, "density": {"method": "The volume that VASP's r²SCAN+rVV10 gave after the learned potential's quench.", "known_error": "It was 4% from the measured density (root mean square) in 45 oxide glasses and dense films.", "g_per_cm3": 7.37}, "thermal_conductivity": {"method": "Calculated by the harmonic theory of Allen and Feldman, in r²SCAN+rVV10 without spin, by our plane-wave PAW DFT code. That relaxed the cell's atoms again at its volume, to 0.003 eV/Å, and found its force constants by perturbation theory, at 500 eV and Γ. They were interpolated to 4×4×4 wavevectors, with the long-ranged forces of the Born charges. A mode's diffusivity sums its couplings to the others by the heat flux, and we gave that sum's delta function a Gaussian's standard deviation of 0.92 meV, which is four spacings of the lower half of the modes. The modes have Bose–Einstein statistics, and the structure is frozen at every temperature. Anharmonicity, the long free paths of sound waves, any electrons' heat and a film's interfaces are left out.", "known_error": "It usually reads low, and it failed its check on films. For about 55 bulk oxide glasses at room temperature, it gave a median 0.8 of the measured value, and 0.65 to 1.1 for eight in ten. About a quarter of those were measured as diffusivities, which we multiplied by our own heat capacities. For 19 oxide and nitride films the median was 0.8 too, but that range was 0.5 to 1.6, and it predicted the changes between one laboratory's films no better than assuming none. In–Zn and In–Ga–Zn oxides read 0.45 to 0.75, and no oxide of Hf or Zr could be checked. Other temperatures are nearly unchecked, and the cold values can be much lower still, as Si₃N₄'s was at 100 K.", "at_300_k_w_per_m_k": 0.768, "along_x_y_and_z_at_300_k_w_per_m_k": [0.822, 0.742, 0.74], "by_temperature_w_per_m_k": {"100 K": 0.408, "150 K": 0.549, "200 K": 0.649, "250 K": 0.719, "300 K": 0.768, "400 K": 0.827, "500 K": 0.859, "600 K": 0.878}}, "dielectric_response": {"method": "Perturbation theory in r²SCAN+rVV10 by our DFT code, on a shifted 2×2×2 mesh, with the ions' part from the harmonic modes at Γ. One soft mode can dominate that part in a cell.", "known_error": "These weren't themselves checked against measurements. In 356 oxide cells both constants were a median 2% above those of a method in VASP, whose static constant erred by about 25% against measured oxides. That one was 1.6 to 1.8 times too high for five of nine films with much La or Zr, and only 0.4 to 0.6 of the four highest measured constants, those of Nb₂O₅, SrTa₂O₆, LaLuO₃ and a bismuth borate.", "electronic_dielectric_constant": 4.24, "static_dielectric_constant": 22.3, "mean_born_charges_e": {"Hf": 4.78, "La": 4.15, "O": -2.55, "Zr": 4.75}}, "run_times": ["r²SCAN+rVV10 relaxation, perturbation theory with a field and Allen–Feldman sums in our DFT code (102 atoms): 972 s on 16 vCPUs (AMD EPYC)."]}